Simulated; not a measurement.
{"formula": "HfCoNiSn", "space_group": "F-43m", "property": "Bader charges", "method": {"name": "r²SCAN, with Bader's analysis of the density", "program": "our DFT code", "known_error": "In our tests on over 100 crystals, our DFT code's and VASP's mean charges of an element differed by 0.01 e in the median, and by about 0.3 e at most, in perchlorates, where our DFT code's match a calculation with all the electrons."}, "notes": ["A Bader charge is not an oxidation state: in a salt it's usually smaller, and in an alloy it also counts how the atoms share the space.", "Our own script averages the atoms' charges, and gives any maximum of the density on a bond between two like atoms of a non-metal or metalloid to those atoms.", "Electrons between the atoms, as in an electride, count as an atom's unless the density has a maximum there.", "The values leave out spin–orbit coupling.", "The remaining notes are on the crystal's structure and ground state.", "r²SCAN puts the magnetic metals Cr, Fe and Co too low in energy beside many of their compounds, so one that has been made can seem unstable, most of all where that element is among its competing phases.", "r²SCAN can give a metal moments that are too large, or that the real one lacks, and can choose the wrong order."], "caution": "The crystal's structure or ground state is in some doubt; see the notes after the results.", "structure": {"cell": {"a": 6.244}, "sites": [["Hf", "4a", 0, 0, 0], ["Co", "4c", 0.25, 0.25, 0.25], ["Ni", "4d", 0.75, 0.75, 0.75], ["Sn", "4b", 0.5, 0.5, 0.5]], "relaxed_in": "r²SCAN", "starting_structure": "a calculated one from the Open Quantum Materials Database"}, "values": {"mean_charges_e": {"Hf": 1.47, "Co": -0.64, "Ni": -0.73, "Sn": -0.1}, "mean_basin_volumes_Å3": {"Hf": 13.4, "Co": 14.5, "Ni": 14.4, "Sn": 18.6}}, "ground_state": {"method": "r²SCAN", "program": "our DFT code", "energy_above_hull_meV_per_atom": 131, "magnetic_order": "antiferromagnetic"}, "notes_on_the_results": {"notes": ["The remaining notes are on the crystal's structure and ground state.", "In its magnetic order, a distortion strains the crystal by up to 0.3% and shifts atoms by up to 0.02 Å, which is averaged out in the structure that is given."]}, "run_times": {"this_property": ["Our DFT code, r²SCAN single point with Bader charges (8 atoms, 864 k-points, spin-polarised): 36 s on 16 vCPUs (AMD EPYC)."]}}